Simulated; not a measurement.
{"formula": "Cu2TiTe3", "space_group": "C2/m", "property": "core-level shift in X-ray photoemission", "of": {"line": "Cu 2p", "reference": "copper, in space group 225"}, "method": {"name": "r²SCAN without spin–orbit coupling, with a core electron lifted to the Fermi level on one atom in a supercell of 72 atoms, and the valence electrons relaxed (ΔSCF). Our own script subtracts the reference crystal's result", "program": "VASP 6.6.1", "known_error": "In our tests on 43 lines of metals it missed the measured shifts by 0.3 eV on average, and Pd's and Pt's in intermetallics were about 0.6 too high."}, "notes": ["The sites of Cu are numbered as the structure lists them, and a value without a site is the mean over its atoms.", "A positive shift is a higher binding energy than the reference's. The initial-state part is from the level's depth in the ground state, and the screening part is positive where the hole is screened less well than in the reference. Satellites, vibrations and surfaces are left out.", "The level's depth is from the crystal's own cell, and the screening part from two runs of the supercell with the same settings, with the hole and without. There the hole's atom is a species of its own, and the others may have softer PAW files.", "The reference was calculated at its measured structure.", "The remaining notes are on the crystal's structure and ground state.", "r²SCAN puts Cu's and Ag's filled d levels too high, so such a compound's gap is typically 0.6 to 1.1 eV too narrow, and can close."], "values": {"binding_energy_from_the_fermi_level_eV": 933.1, "binding_energy_shift_eV": 0.4, "initial_state_part_eV": -0.1, "screening_part_eV": 0.5, "binding_energy_from_the_fermi_level_by_site_eV": {"Cu1": 933.07, "Cu2": 933.14}, "binding_energy_shift_by_site_eV": {"Cu1": 0.37, "Cu2": 0.44}, "initial_state_part_by_site_eV": {"Cu1": -0.06, "Cu2": -0.15}, "screening_part_by_site_eV": {"Cu1": 0.42, "Cu2": 0.58}, "counted_from": "the Fermi level", "reference_counted_from": "the Fermi level"}, "structure": {"cell": {"a": 19.987, "b": 4.003, "c": 7.179, "beta": 97.69}, "sites": [["Cu", "4i", 0.0456, 0, 0.1521], ["Cu", "4i", 0.2852, 0, 0.575], ["Ti", "4i", 0.3537, 0, 0.9393], ["Te", "4i", 0.0859, 0, 0.8317], ["Te", "4i", 0.2481, 0, 0.2117], ["Te", "4i", 0.4158, 0, 0.6369]], "relaxed_in": "r²SCAN", "starting_structure": "a measured one from the Crystallography Open Database"}, "ground_state": {"method": "r²SCAN", "program": "our DFT code", "energy_above_hull_meV_per_atom": 0, "magnetic_order": "none"}, "notes_on_the_results": {"notes": ["The remaining notes are on the crystal's structure and ground state.", "Spin–orbit coupling takes the ground state's density of states at the Fermi level from 0.03 to 0.06 per eV per atom."]}, "run_times": {"this_property": ["VASP, r²SCAN ground state with its core levels, 2 runs: 18 s (1 atom, 26×26×26 k-mesh) and 4.8 min (12 atoms, 360 k-points) on 16 vCPUs (AMD EPYC).", "VASP, r²SCAN ΔSCF core-level binding energy from a ground state and a core-hole run, 3 runs: from 3.9 min (27 atoms, 4×4×4 k-mesh) to 76 min (72 atoms, 16 k-points) on 16 vCPUs (AMD EPYC), summing to 1.8 h.", "Together these used 30 vCPU-hours.", "Its runs, timed or not, include those on its reference."]}}